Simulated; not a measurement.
{"formula": "Zn9Ga2Al", "space_group": "P4/mmm", "property": "vacancy", "of": {"defect": "Zn vacancy", "site": ["Zn", "2e", 0, 0.5, 0.5], "charge": 0}, "method": {"name": "r²SCAN supercell, relaxed in a fixed cell", "program": "dft", "known_error": "In 25 pure metals the vacancy's energy was 0.3 eV from the measured one on average and up to 1.1 eV off; no alloy or metallic compound was checked, and of magnetic compounds only two oxides, whose O vacancies were 0.3 and 0.9 eV too high."}, "notes": ["It is in a supercell of 96 atoms that repeats every 11.0 Å.", "Its cell was run without spin, so no moment was looked for.", "An element's sites are numbered in the order in which the structure lists them."], "caution": "Some of these results are doubtful; see the notes after them.", "structure": {"cell": {"a": 3.906, "c": 11.787}, "sites": [["Zn", "1a", 0, 0, 0], ["Zn", "2e", 0, 0.5, 0.5], ["Zn", "2g", 0, 0, 0.3334], ["Zn", "4i", 0, 0.5, 0.1645], ["Ga", "2h", 0.5, 0.5, 0.3317], ["Al", "1c", 0.5, 0.5, 0]], "relaxed_in": "r²SCAN", "starting_structure": "a calculated one from the Alexandria database"}, "values": {"formation_energy_with_its_atom_put_in_its_element_eV": 0.17, "the_same_with_no_atom_moved_eV": 0.25, "element_as": "hcp Zn (space group P6_3/mmc)", "change_of_net_moment_muB": null}, "ground_state": {"method": "r²SCAN", "program": "dft", "energy_above_hull_meV_per_atom": 56, "magnetic_order": "none"}, "notes_on_the_results": {"notes": ["Of the sites that DFT relaxed, the cheapest is Zn2.", "Relaxing moves the nearest atoms: 8 Zn by 0.04 Å inwards on average; 4 Ga by 0.07 Å inwards on average.", "A learned potential (PET-OMat) gave DFT its first guesses, and found no other low minimum by pushing the atoms around this vacancy. Also relaxed: Zn3, 0.04 eV higher (its largest move is Ga's 0.06 Å); Zn4, 0.20 eV higher (its largest move is Ga's 0.07 Å); Zn1, 0.30 eV higher (its largest move is Zn's 0.05 Å).", "The crystal lies above a mixture that has elemental Zn, so Zn's chemical potential in it may be above the element's, which would raise the energy by as much."]}, "run_times": {"this_property": ["The learned potential PET-OMat, relaxations of a supercell with a vacancy (95 atoms, 4 defect positions): 60 s on 16 vCPUs (Intel Xeon).", "r²SCAN relaxation in a fixed cell, 5 runs (3×3×3 k-mesh): from 4.7 min (95 atoms, 4 steps) to 20 min (95 atoms, 3 steps) on 16 vCPUs, summing to 60 min.", "r²SCAN single point, 2 runs (12 atoms): 19 s (216 k-points) and 50 s (768 k-points) on 4 vCPUs (AMD EPYC).", "r²SCAN single point, 6 runs (95 atoms): from 55 s (3×3×3 k-mesh) to 14 min (96 k-points) on 16 vCPUs (AMD EPYC), summing to 32 min.", "Together these used 25 vCPU-hours.", "Its runs, timed or not, include those on the perfect crystal, but not any shared ones behind its element's energy."]}}